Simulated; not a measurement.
{"material": "amorphous SiO₂/largely crystalline HfO₂ with an oxide layer of 75% Ba and 25% Ge", "family": "dipole layers between amorphous silica and largely crystalline hafnia", "design": {"dopant": "Ba", "codopant": "Ge", "share": 25}, "added_cations_1e14_per_cm2": {"Ba": 5.44, "Ge": 1.81}, "method": "Learned potentials made this structure. NEP89 quenched the two films, and PET-MAD relaxed them, and then, with every mass set to 25 u, melted the middle of the stack at 5000 K, held it at 3200 K for 4.5 ps, cooled it to 1400 K in 9 ps and then to 100 K, and relaxed it. r²SCAN at 500 eV (PAW, Γ point, dipole correction) then relaxed it for up to 12 steps, towards 0.12 eV/Å. Atoms tagged 0 stayed where the potentials put them, and those tagged 2 moved as one body. The undoped stacks' and crystalline oxides' values were calculated beforehand in the DFT code, with the same PAW files. A threshold shift is the vacuum step of a blank, which is the same stack with a layer of HfO₂, less this stack's.", "check_against_measurements": "This method missed its check: for six elements, differences between mean shifts were 0.32 V off, where 0.25 was allowed and predicting no change gives 0.44. That supports a large change's direction, and not its size. The other quantities are unchecked. No measured shift was compared for Ba. No measured shift was compared for Ge.", "limits": "There is no silicon channel, gate metal or fixed charge, and the layer was put at the interface by hand. The potentials have no explicit long-range electrostatics. PET-MAD's energies favour large dipoles more than r²SCAN's do, so it probably exaggerates differences between layers. The slab's free faces can set its gap. The melt's height is fixed by an assumed volume for each oxide, which the added thickness mostly repeats.", "note": "This is one small glass. Its step scatters from glass to glass by 0.6 to 1.2 V, depending on the layer, so only the mean of many is a prediction. A state's shares are as the DFT code divides it among the atoms, and another division would give other shares.", "zero_of_the_shifts": "The blank only adds HfO₂ to HfO₂, which should shift nothing, yet its vacuum step lies 0.26 ± 0.05 V from that of the stack with no layer, for an unknown cause. So the zero of these shifts is unsure by about that much, and those from the blank were mostly more negative than the measured ones.", "threshold_shift_of_all_cells_V": {"mean": -1.152, "standard_error": 0.093, "cells": 126, "mean_from_the_stack_with_no_layer": -0.889}, "r2SCAN": {"vacuum_step_hafnia_less_silica_eV": -0.35, "slab_gap_eV": 3.952, "highest_filled_state_shares": {"O": 0.94, "Si": 0.0, "Hf": 0.03, "Ge": 0.0, "Ba": 0.03}, "lowest_empty_state_shares": {"O": 0.51, "Si": 0.05, "Hf": 0.27, "Ge": 0.03, "Ba": 0.15}, "threshold_shift_V": -1.44, "largest_force_left_eV_per_angstrom": 0.076, "dopants": {"Ba": {"effective_coordination_number": 5.48, "oxygen_bond_angstrom": 2.668, "share_of_its_oxygens_on_Si": 0.52, "share_of_its_oxygens_on_Hf": 0.44}, "Ge": {"effective_coordination_number": 3.92, "oxygen_bond_angstrom": 1.753, "share_of_its_oxygens_on_Si": 0.38, "share_of_its_oxygens_on_Hf": 0.25}}, "Si_O_Si_bridges": 44, "oxygens_on_one_Si": 9, "O_O_bonds": 0}, "structure_from_the_learned_potentials": {"cell_angstrom": [10.5, 10.5, 30.0], "elements": "O O Si O Si O Si O O O O Si O Si O O Si O O O O O O Si O O O O Si O O O Si Si Si O O Si O O Si O Si O O Si Si O O Si O Si Si O Si Si O O O O O O O O O O O Si O O Si Si Hf O O Hf O Hf Hf O O O O O O Hf O Hf O O O O O Hf Hf O Hf Hf O O Hf Hf O O Hf Hf Hf O O Hf O Hf O O O O O O Hf Hf O O O Hf O Hf O O O O O O O O O O O O Hf O O O Hf Hf O Ge O O O Ba Ba O O Ba Ba O O O Ba Ba O Ge", "tags": "111000110001001010101111110011110111101001001100010100001011100110110101222222112212222211212222122111211211212111222212121211211121111121121121111111111111111111", "positions_angstrom": [[7.345, 2.823, 10.66], [3.141, 5.738, 10.162], [2.326, 6.844, 11.021], [10.055, 2.446, 9.261], [4.059, 4.326, 6.31], [10.076, 6.903, 8.102], [5.025, 4.672, 12.041], [10.301, 0.608, 13.28], [9.13, 8.247, 6.224], [6.52, 6.773, 8.065], [8.006, 0.011, 6.156], [5.06, 7.881, 11.774], [5.602, 4.932, 6.245], [1.937, 6.441, 6.003], [1.236, 7.53, 10.045], [5.473, 0.71, 6.893], [6.422, 3.805, 17.039], [7.048, 4.171, 8.297], [6.639, 7.716, 12.422], [9.766, 10.467, 8.009], [9.127, 0.562, 10.599], [5.496, 7.97, 10.165], [4.012, 0.546, 10.491], [3.934, 1.785, 9.475], [6.282, 3.888, 12.82], [4.946, 4.567, 17.02], [3.003, 5.303, 5.465], [2.064, 6.485, 7.628], [9.113, 0.498, 12.239], [7.737, 4.802, 16.982], [1.17, 4.351, 9.267], [5.484, 4.563, 10.469], [3.913, 1.186, 6.737], [8.071, 8.1, 11.795], [6.349, 3.5, 9.572], [4.871, 9.494, 12.524], [6.494, 3.542, 18.693], [9.46, 9.825, 6.519], [6.494, 2.557, 16.053], [7.665, 1.368, 8.35], [1.809, 9.397, 6.26], [8.06, 7.994, 10.154], [6.841, 5.403, 7.242], [6.835, 9.361, 8.269], [8.33, 9.576, 12.478], [0.307, 3.463, 10.334], [6.793, 7.977, 9.124], [0.389, 10.054, 5.735], [3.007, 0.001, 6.027], [4.378, 0.464, 12.058], [3.948, 2.685, 6.018], [2.782, 4.475, 9.219], [1.074, 7.456, 8.463], [0.328, 6.162, 5.698], [9.141, 1.09, 9.025], [9.542, 6.713, 6.576], [3.156, 1.25, 12.825], [3.537, 4.511, 7.791], [5.388, 2.319, 9.058], [5.686, 1.409, 12.337], [9.808, 4.52, 11.113], [3.166, 1.264, 8.182], [1.465, 8.93, 7.823], [1.221, 2.845, 11.595], [4.8, 6.206, 12.489], [2.218, 7.992, 5.498], [9.296, 7.168, 12.287], [6.863, 2.506, 12.171], [8.254, 5.712, 6.462], [3.203, 3.105, 9.999], [6.946, 0.243, 7.399], [2.426, 2.758, 12.766], [9.828, 8.753, 24.098], [2.824, 2.256, 22.529], [8.073, 4.66, 24.525], [8.076, 0.845, 23.01], [9.822, 2.258, 22.526], [4.575, 0.845, 23.013], [4.486, 5.013, 19.066], [9.913, 3.78, 18.823], [2.824, 7.503, 22.513], [1.076, 9.897, 24.53], [8.048, 1.094, 20.879], [8.079, 9.902, 24.531], [9.826, 4.976, 22.71], [6.326, 8.754, 24.102], [6.324, 10.23, 22.721], [1.077, 6.091, 22.993], [4.582, 3.563, 20.445], [2.029, 8.271, 15.779], [4.572, 9.901, 24.535], [1.177, 8.857, 20.406], [9.831, 7.504, 22.51], [2.826, 3.509, 24.111], [6.325, 3.512, 24.106], [8.073, 2.216, 24.482], [2.815, 2.409, 20.41], [9.824, 3.51, 24.108], [9.827, 10.23, 22.714], [8.089, 8.825, 20.387], [4.64, 10.248, 19.138], [8.182, 4.986, 19.171], [4.577, 2.214, 24.486], [6.33, 0.914, 18.874], [6.331, 7.652, 20.369], [1.076, 0.844, 23.008], [9.776, 2.393, 20.411], [1.092, 6.346, 20.862], [1.076, 7.455, 24.469], [9.87, 7.766, 20.304], [1.076, 4.654, 24.526], [1.05, 4.974, 19.341], [1.023, 1.103, 20.762], [4.54, 8.848, 20.606], [6.326, 4.977, 22.705], [8.078, 7.461, 24.464], [6.321, 2.256, 22.526], [2.828, 4.974, 22.712], [2.838, 7.675, 20.343], [8.076, 6.094, 22.991], [1.11, 0.465, 17.002], [4.577, 4.658, 24.527], [8.095, 6.332, 20.817], [2.825, 8.752, 24.101], [2.65, 3.705, 18.719], [8.072, 10.153, 18.764], [1.071, 2.211, 24.483], [4.566, 7.561, 16.111], [9.86, 6.275, 18.902], [6.217, 8.866, 18.686], [6.328, 7.507, 22.512], [2.786, 6.192, 18.888], [4.555, 6.311, 20.8], [9.666, 1.043, 18.891], [8.015, 9.82, 16.775], [2.908, 0.961, 18.993], [4.579, 7.46, 24.464], [9.916, 9.024, 18.619], [6.384, 2.306, 20.399], [2.826, 10.228, 22.717], [1.087, 3.609, 20.771], [4.632, 1.066, 20.858], [4.576, 6.093, 22.991], [0.932, 10.43, 18.921], [3.349, 7.909, 11.618], [3.412, 8.718, 16.73], [1.449, 6.168, 12.237], [8.069, 3.611, 20.636], [10.076, 5.128, 14.0], [3.018, 2.092, 16.569], [10.393, 9.496, 15.424], [3.66, 3.873, 12.504], [6.328, 6.155, 18.944], [6.921, 7.276, 16.626], [6.308, 0.252, 15.179], [1.886, 3.089, 14.245], [3.015, 8.844, 18.496], [4.308, 10.283, 16.82], [2.917, 6.078, 14.614], [9.763, 2.936, 14.918], [8.137, 1.778, 12.873], [10.214, 5.683, 12.399]]}, "structure_after_r2SCAN": {"cell_angstrom": [10.5, 10.5, 30.0], "elements": "O O Si O Si O Si O O O O Si O Si O O Si O O O O O O Si O O O O Si O O O Si Si Si O O Si O O Si O Si O O Si Si O O Si O Si Si O Si Si O O O O O O O O O O O Si O O Si Si Hf O O Hf O Hf Hf O O O O O O Hf O Hf O O O O O Hf Hf O Hf Hf O O Hf Hf O O Hf Hf Hf O O Hf O Hf O O O O O O Hf Hf O O O Hf O Hf O O O O O O O O O O O O Hf O O O Hf Hf O Ge O O O Ba Ba O O Ba Ba O O O Ba Ba O Ge", "tags": "111000110001001010101111110011110111101001001100010100001011100110110101222222112212222211212222122111211211212111222212121211211121111121121121111111111111111111", "positions_angstrom": [[7.395, 2.781, 10.638], [3.141, 5.685, 10.175], [2.315, 6.783, 11.041], [10.055, 2.446, 9.261], [4.059, 4.326, 6.31], [10.076, 6.903, 8.102], [5.084, 4.602, 11.977], [10.487, 0.504, 13.027], [9.13, 8.247, 6.224], [6.52, 6.773, 8.065], [8.006, 0.011, 6.156], [5.054, 7.794, 11.761], [5.602, 4.932, 6.245], [1.937, 6.441, 6.003], [1.245, 7.492, 10.045], [5.473, 0.71, 6.893], [6.639, 3.216, 16.121], [7.048, 4.171, 8.297], [6.668, 7.72, 12.443], [9.766, 10.467, 8.009], [9.131, 0.454, 10.509], [5.522, 7.945, 10.168], [4.072, 0.462, 10.394], [3.974, 1.754, 9.453], [6.333, 3.823, 12.769], [5.21, 4.027, 16.061], [3.003, 5.303, 5.465], [2.064, 6.485, 7.628], [9.211, 0.424, 12.122], [8.019, 4.122, 16.086], [1.197, 4.314, 9.206], [5.518, 4.518, 10.412], [3.913, 1.186, 6.737], [8.106, 8.006, 11.76], [6.394, 3.448, 9.556], [4.88, 9.43, 12.458], [6.668, 2.925, 17.763], [9.46, 9.825, 6.519], [6.715, 1.979, 15.15], [7.665, 1.368, 8.35], [1.809, 9.397, 6.26], [8.081, 7.916, 10.129], [6.841, 5.403, 7.242], [6.835, 9.361, 8.269], [8.463, 9.477, 12.401], [0.319, 3.46, 10.28], [6.793, 7.977, 9.124], [0.389, 10.054, 5.735], [3.007, 0.001, 6.027], [4.434, 0.392, 11.955], [3.948, 2.685, 6.018], [2.804, 4.439, 9.22], [1.074, 7.456, 8.463], [0.328, 6.162, 5.698], [9.141, 1.09, 9.025], [9.542, 6.713, 6.576], [3.2, 1.182, 12.69], [3.537, 4.511, 7.791], [5.421, 2.282, 9.03], [5.75, 1.323, 12.213], [9.824, 4.495, 11.06], [3.166, 1.264, 8.182], [1.465, 8.93, 7.823], [1.249, 2.794, 11.477], [4.886, 6.133, 12.404], [2.218, 7.992, 5.498], [9.26, 7.033, 12.339], [6.933, 2.426, 12.159], [8.254, 5.712, 6.462], [3.25, 3.07, 9.988], [6.946, 0.243, 7.399], [2.454, 2.679, 12.602], [10.173, 7.997, 23.126], [3.169, 1.5, 21.558], [8.418, 3.904, 23.553], [8.421, 0.09, 22.038], [10.167, 1.502, 21.555], [4.92, 0.09, 22.041], [4.83, 4.328, 18.171], [10.251, 3.078, 17.783], [3.169, 6.748, 21.541], [1.421, 9.142, 23.558], [8.39, 0.357, 19.895], [8.424, 9.146, 23.559], [10.171, 4.221, 21.739], [6.671, 7.999, 23.13], [6.669, 9.475, 21.749], [1.422, 5.336, 22.021], [4.909, 2.859, 19.55], [2.394, 7.772, 14.924], [4.917, 9.146, 23.564], [1.515, 8.13, 19.554], [10.176, 6.748, 21.539], [3.171, 2.753, 23.139], [6.67, 2.757, 23.134], [8.418, 1.46, 23.51], [3.152, 1.736, 19.477], [10.169, 2.754, 23.137], [10.172, 9.475, 21.743], [8.451, 8.086, 19.487], [5.01, 9.576, 18.234], [8.502, 4.321, 18.223], [4.922, 1.458, 23.515], [6.692, 0.265, 17.896], [6.676, 6.96, 19.411], [1.421, 0.089, 22.037], [10.117, 1.674, 19.432], [1.438, 5.607, 19.892], [1.42, 6.7, 23.497], [10.229, 7.045, 19.371], [1.421, 3.898, 23.555], [1.383, 4.276, 18.375], [1.36, 0.385, 19.813], [4.877, 8.119, 19.658], [6.671, 4.222, 21.733], [8.423, 6.706, 23.492], [6.666, 1.501, 21.554], [3.172, 4.218, 21.741], [3.166, 6.98, 19.394], [8.421, 5.339, 22.019], [1.49, -0.196, 16.149], [4.922, 3.902, 23.555], [8.443, 5.597, 19.861], [3.17, 7.997, 23.129], [3.019, 3.056, 17.79], [8.446, 9.45, 17.914], [1.416, 1.455, 23.512], [4.918, 6.972, 15.49], [10.194, 5.571, 17.933], [6.594, 8.226, 17.793], [6.673, 6.751, 21.54], [3.099, 5.54, 17.866], [4.874, 5.587, 19.83], [10.023, 0.361, 17.922], [8.431, 9.102, 15.937], [3.278, 0.316, 18.094], [4.924, 6.705, 23.492], [10.296, 8.331, 17.744], [6.712, 1.609, 19.436], [3.17, 9.473, 21.745], [1.392, 2.893, 19.782], [5.009, 0.346, 19.91], [4.921, 5.337, 22.02], [1.334, 9.708, 18.022], [3.366, 7.837, 11.591], [3.746, 8.176, 15.895], [1.438, 6.088, 12.235], [8.406, 2.879, 19.609], [10.034, 4.95, 13.995], [3.361, 1.411, 15.699], [10.699, 8.855, 14.58], [3.718, 3.784, 12.418], [6.68, 5.498, 17.989], [7.313, 6.595, 15.539], [6.686, -0.393, 14.523], [1.9, 2.962, 14.068], [3.25, 8.26, 17.642], [4.663, 9.689, 16.029], [3.07, 5.343, 14.688], [9.914, 2.522, 14.94], [8.234, 1.654, 12.754], [10.234, 5.543, 12.431]]}, "run_times": ["melt and quench of 2 cells with the learned potential PET-MAD, 64 runs (162 atoms): 2,371 to 5,927 s each on 4 vCPUs (AMD EPYC, Intel Xeon).", "r²SCAN relaxation, 126 runs (162 atoms): 121 to 983 s each on 16 vCPUs (AMD EPYC, Intel Xeon).", "HSE06 single point, 4 runs (162 atoms): 377 to 1,024 s each on 16 vCPUs (AMD EPYC, Intel Xeon).", "r²SCAN relaxation (162 atoms): 635 s on 16 vCPUs (AMD EPYC)."]}